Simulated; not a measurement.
{"formula": "AsI3", "space_group": "R-3", "property": "relaxed structure and ground state", "method": {"name": "LDA", "program": "dft", "in_general": "The crystal is relaxed with density functional theory in a plane-wave PAW code, using LDA, the local density approximation, with spin. DFT starts from a learned potential's guess (PET-MAD or PET-OMat) where that lies near the starting structure, and from the starting structure too where the guess goes far. A few collinear magnetic orders are tried wherever a moment survives, and the relaxation keeps the starting symmetry unless such an order lowers it. All this is at 0 K, for perfectly ordered crystals, without zero-point energy, spin–orbit coupling, a Hubbard U or long-range dispersion forces.", "caveats": ["Spin–orbit coupling, which is left out, may narrow this gap. In our tests on 207 iodides, pooled over methods from PBE and r²SCAN to hybrids and G₀W₀, it took 0.2 eV off the gap in the median, and up to 0.5.", "Its PAW files were made for PBE, and in tests two programs' LDA formation energies typically differed by 0.01 eV per atom, and by 0.02 in oxides."]}, "structure": {"cell": {"a": 6.971, "c": 19.449}, "sites": [["As", "6c", 0, 0, 0.1682], ["I", "18f", 0.0064, 0.3306, 0.7484]], "relaxed_in": "LDA", "starting_structure": "a measured one from the Crystallography Open Database", "before_relaxation": {"space_group": "R-3", "cell": {"a": 7.208, "c": 21.436}, "sites": [["As", "6c", 0, 0, 0.1985], ["I", "18f", 0, 0.3182, 0.7489]]}}, "values": {"volume_Å3_per_atom": 34.11, "density_g_per_cm3": 5.55, "formation_energy_eV_per_atom": -0.189, "band_gap_eV": 1.88, "least_direct_gap_eV": 1.91, "magnetic_order": "none"}, "measured": ["Measured at an unlisted temperature: a = 7.208 Å and c = 21.436 Å (Trotter, Zeitschrift für Kristallographie 121, 81, 1965; COD 9008097). The relaxed volume is 15.1% smaller. In the measured cell, the relaxed fractional coordinates put every atom within 0.65 Å of its measured place."], "notes_on_the_results": {"notes": ["Relaxed AsI₃: space group R-3, 8 atoms in the primitive cell, 34.11 Å³ per atom, 5.55 g/cm³", "Neighbours: As has 6 I (3 at 2.80 and 3 at 2.86 Å) [AsI₆ octahedron]. I has 2 As at 2.80 and 2.86 Å (91° apart).", "The strongest bonds, judged by their lengths, form layers, and the shortest contact between those is I–I at 3.93 Å.", "DFT ends in this structure from a learned potential's guess, which lay near the starting structure.", "Formation energy: −0.189 eV per atom, from grey As (space group R-3m) and solid I₂ (space group Cmce).", "Magnetism: no moments survive from a start with parallel spins.", "Band gap (LDA): 1.88 eV, indirect, from a point near k = (0.22, −0.17, 0.56) to a point near k = (0.31, −0.15, 0.3). At their nearest, the two edges' k-points lie 0.13 Å⁻¹ apart. The least direct gap is 1.91 eV, at a point near k = (0.29, −0.16, 0.31). Spin–orbit coupling, which is left out, may narrow this gap. In our tests on 207 iodides, pooled over methods from PBE and r²SCAN to hybrids and G₀W₀, it took 0.2 eV off the gap in the median, and up to 0.5. Here k is in the reciprocal axes of the conventional cell."]}, "run_times": {"this_calculation": ["LDA single point (8 atoms, 50 k-points, spin-polarised): 10 s on 4 vCPUs (AMD EPYC).", "LDA relaxation, 2 runs (8 atoms, 50 k-points): 8 s (2 steps) and 37 s (12 steps) on 4 vCPUs (AMD EPYC).", "LDA relaxation (8 atoms, 162 k-points, 2 steps): 6 s on 16 vCPUs (AMD EPYC).", "LDA single point with band energies, 4 runs (8 atoms, 50 k-points): from 5 s (bands at 15 k-points) to 21 s (bands at 90 k-points) on 4 vCPUs, summing to 46 s.", "Together these used 8.3 vCPU-minutes."]}}